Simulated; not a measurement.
{"title": "Selective deposition: a molecule's loss from a full layer of SiMe(NMe₂)₃ [tris(dimethylamino)(methyl)silane] on bare Mo(110), by heat", "notation": "A star marks what is bound to the surface. Where an atom or a bond is called the face's, it may be the layer's.", "scope": "Only a few sorts of loss were searched, and “the by-product” is whatever leaves the layer. The molecule's going back as it came isn't among them. What a scission leaves on the metal wasn't followed further.", "series": [{"series": "Selective deposition: a molecule's loss from a layer of SiMe(NMe₂)₃ [tris(dimethylamino)(methyl)silane] on each surface, by heat", "what_changes": "the surface"}, {"series": "Selective deposition: a molecule's loss from a layer of each inhibitor on bare Mo(110), by heat", "what_changes": "the inhibitor"}], "method": {"slab": "The slab was cut from the bulk crystal, with 4 atomic layers. The lowest 2 are held at the bulk's places. Its pattern was then repeated in a wider cell. It carries a layer of SiC₅H₁₅N₂ and C₂H₆N from SiMe(NMe₂)₃, held by Si–Mo and N–Mo bonds (SiMe(NMe₂)₃ → SiC₅H₁₅N₂* + C₂H₆N*), with 2 in the cell, or 1.3 per nm². Learned potentials proposed that packing, and it's full by our own criterion. For each sort of loss up to three molecules were tried, from the half that the potential finds better held (or the nearest pairs, for a disulfide), and the easiest is given. A weaker one may go sooner, and the last ones later. For this record DFT relaxed all but the 44 held atoms of the slab's 152 (Mo₈₈Si₂C₁₄H₄₂N₆), in a periodic cell of 12.96 by 13.34 Å at 117° (1.54 nm²) that is 27.5 Å high.", "dft": "Plane-wave PAW DFT, with a cutoff of 510 eV (around which the plane waves fade out), a 2×2 mesh of k-points shifted from Γ by 0.5 and 0.5 of a step, Gaussian smearing of 0.2 eV and a dipole correction. Structures were converged on r²SCAN+rVV10's own forces, to 0.03 eV/Å unless a doubt says otherwise, by our optimiser, in which a learned potential only chooses the next point. Each energy is then a single point with a search for lower electronic states, magnetic ones included. The values in optB88-vdW, rev-vdW-DF2 and RPBE are such single points on r²SCAN+rVV10's structures, and not those methods' own minima or saddles. RPBE has no dispersion term, so can put a state that dispersion binds, as it does a large adsorbed molecule, far too high.", "search_for_reactions": "The sorts of reaction were chosen by rule, from the molecule's groups and the face's sites. Each was searched with the potential PET-MAD (PET-MAD-S 1.6, learned from r²SCAN without spin), with D3(BJ) added, from many conformers at a few sites of each kind, by climbing from half-made bonds and by driving them. DFT followed the likeliest paths of the likeliest sorts, going by their tops and by how firmly their products are held. A product is its own path's, and a lower one may lie at another site. A saddle has a negative curvature in DFT, and was followed down on both sides. No barrier was searched for between the layer and a path's own start. A lower path, or another reaction altogether, may exist.", "warnings": "The optimiser's points go through the program's interface for dynamics, which can warn of a trajectory's energy whenever the search jumps to an unrelated structure. A real change of electronic state at a given structure shows against its single point, and is then listed as a doubt.", "states": "All of these are r²SCAN+rVV10's, unless a key names another method. An atom's number is its place in the cell, and a bonded neighbour is any atom within about 1.3 times the sum of the covalent radii, which at a saddle can be a mere contact. Energies count from the surface before the step, with any arriving gas far away. An imaginary wavenumber is from DFT's curvature along a direction that the optimiser's model gave, so its size is a lower limit. The dipole is the whole cell's, and is positive where its positive end is on top. Lists of vibrations hold the other atoms still, and so can give a smaller imaginary one. Positions are those of the molecule and the atoms that hold it, with the vacuum along +z."}, "known_errors": ["This method's transition states missed our check against measurements: r²SCAN+rVV10 put 18 of 19, mostly of small molecules on silicon and metals, lower against the gas than experiments do, and was off by 0.38 eV on average (76% of their mean size, or 3.7 decades in a rate at 250 °C), and rev-vdW-DF2 by 0.30 eV (59%). A second check judged r²SCAN+rVV10's mean errors by pass marks that we fixed beforehand. Its measurements are mostly of small molecules, and its desorptions mostly of weakly bound ones, near 200 K. The 55 free-energy barriers to desorption from metals were 22% off, mostly too high, which passes, but is no better than guessing one value for all (rev-vdW-DF2 was 30% off, mostly too low, and misses). Without Au and Ag r²SCAN+rVV10's error is 32%, which would miss. The 31 on bare oxides and graphite were 18% off, which passes (rev-vdW-DF2 was 29% off, and misses). The 20 prefactors of desorption were 1.5 decades off, mostly too high, which only just passes, but is no better than guessing one value for all. The 16 free-energy barriers to a first reaction on metals were 26% off, mostly too low, which misses (rev-vdW-DF2 was 26% off, mostly too low, and misses). The 14 free-energy barriers to a layer's decomposition on metals were 51% off, mostly too high, which misses, and is no better than guessing one value for all (rev-vdW-DF2 was 50% off, and misses). The worst was four times too high, in a perfect layer that left its fragments no free site, and 3 more layers gave no value. The 10 chances that a precursor reacts at a collision were 4.2 decades off, too high in 8, which misses, and is no better than guessing one value for all (rev-vdW-DF2 was 4.0 decades off, too high in 8, and misses). About half of those references are our estimates from the dose that saturates a face, whereas the calculation is for its best site. The 12 chances that H₂ or CH₄ reacts at a collision with a metal were 1.6 decades off, too high in 12, which passes (rev-vdW-DF2 was 1.0 decades off, too high in 10, and passes). The 43 full layers' densities were 27% off, which misses. On metals the outcome was right for 42 of 43 molecules that react on heating, and 18 of 27 that leave whole, which misses. Another 5 of its slowest cases hadn't ended. No rate was checked for a precursor of Mo, Ru or Hf, on a native oxide, or for any precursor on a layer.", "Outside the rates, energies are electronic ones, extrapolated to no smearing, with no zero-point, thermal or entropy terms and no spin–orbit coupling. They hold for this slab and coverage, and the slab's size wasn't varied for this case.", "The layer is one small, perfect patch, and its neighbours' rearranging adds noise to every energy. A molecule beside a gap, a step or an earlier loss may go much sooner. One that has made further bonds to the face or to its neighbours, which this layer leaves out, may go much later.", "These are calculated steps on ideal slabs, and no forecast of whether or where a film grows, even where the methods agree. A rule that we built on such steps called 22 of 50 published cases of selective deposition rightly (44%), where always saying “no selectivity” gets 25."], "doubts": ["Some of these results are doubtful; see the notes after them."], "reactions": [{"sort": "Si–C scission", "equation": "C₅H₁₅N₂Si* → CH₃* + C₄H₁₂N₂Si*", "reacting_bonds": {"where_the_path's_search_began": "with the C brought to a Mo atom bonded to ten Mo, one N and one Si, for the first molecule that was tried", "bonds_to_break": ["Si89–C90"], "pairs_that_the_search_drew_together": ["C90–Mo77"], "bonds_free_to_break_or_stay": ["N95–Mo73", "N104–Mo77"]}, "outcome": "One saddle was found on the path.", "doubts": ["Some of these results are doubtful; see the notes after them."], "values": [{"quantity": "energy of the highest saddle, from the surface before it", "eV": {"r²SCAN+rVV10": 0.88, "optB88-vdW": 0.9, "rev-vdW-DF2": 0.82, "RPBE": 0.58}, "agreement": "The slab's 3 methods with dispersion agree on the sign, and span 0.08 eV, or 9% of r²SCAN+rVV10's value. RPBE, without dispersion, has the same sign as r²SCAN+rVV10."}, {"quantity": "reaction energy with all the products on the surface, from the surface before it", "eV": {"r²SCAN+rVV10": 0.32, "optB88-vdW": 0.41, "rev-vdW-DF2": 0.31, "RPBE": 0.11}, "agreement": "The slab's 3 methods with dispersion agree on the sign, and span 0.10 eV, or 31% of r²SCAN+rVV10's value. RPBE, without dispersion, has the same sign as r²SCAN+rVV10."}], "states": [{"state": "the path's start", "is": "a minimum", "energy_eV": 0.7, "lengths_Å": {"Si89–C90": 1.94, "C90–Mo77": 2.75, "N95–Mo73": 2.35, "N104–Mo77": 4.15}, "other_bonds_since_the_reactants": "Mo72–Si89 formed, and Mo78–Si89 parted"}, {"state": "the saddle", "is": "a saddle", "energy_eV": 0.88, "lengths_Å": {"Si89–C90": 2.34, "C90–Mo77": 2.38, "N95–Mo73": 2.34, "N104–Mo77": 3.89}, "imaginary_wavenumber_per_cm": 130, "bonded_neighbours_Å": {"Mo73": "N95 2.34, 10 Mo at 2.70 to 3.16", "Mo77": "C90 2.38, Si89 2.57, 10 Mo at 2.68 to 3.16", "Si89": "N104 1.75, N95 1.85, C90 2.34, Mo72 2.50, Mo77 2.57", "C90": "H93 1.10, H92 1.11, H91 1.16, Si89 2.34, Mo77 2.38, Mo78 2.50", "N95": "C96 1.47, C94 1.48, Si89 1.85, Mo73 2.34", "N104": "C105 1.45, C103 1.45, Si89 1.75"}, "bader_charges_e": {"Mo73": 0.23, "Mo77": 0.18, "Si89": 1.5, "C90": -0.57, "N95": -1.43, "N104": -1.51}, "work_function_eV": 2.88, "dipole_e_Å": 1.68, "other_bonds_since_the_reactants": "Mo72–Si89, Mo78–C90 and Mo78–H91 formed, and Mo78–Si89 parted"}, {"state": "the path's end", "is": "a minimum", "energy_eV": 0.32, "lengths_Å": {"Si89–C90": 3.26, "C90–Mo77": 2.35, "N95–Mo73": 2.39, "N104–Mo77": 3.79}, "bonded_neighbours_Å": {"Mo73": "N95 2.39, 10 Mo at 2.71 to 3.17", "Mo77": "C90 2.35, 10 Mo at 2.68 to 3.20, Si89 2.81", "Si89": "N104 1.74, N95 1.82, Mo72 2.41, Mo77 2.81", "C90": "H93 1.09, H91 1.14, H92 1.14, Mo77 2.35, Mo82 2.38, Mo78 2.43", "N95": "C94 1.46, C96 1.47, Si89 1.82, Mo73 2.39", "N104": "C105 1.45, C103 1.45, Si89 1.74"}, "bader_charges_e": {"Mo73": 0.21, "Mo77": 0.26, "Si89": 1.26, "C90": -0.53, "N95": -1.46, "N104": -1.52}, "work_function_eV": 2.78, "dipole_e_Å": 1.76, "other_bonds_since_the_reactants": "Mo72–Si89, Mo78–C90, Mo78–H91, Mo82–C90 and Mo82–H92 formed, and Mo78–Si89 parted"}], "vibrations_at_its_top": {"method": "r²SCAN+rVV10, harmonic, with imaginary wavenumbers written as negative", "moving_atoms": "CH3Si", "zero_point_energy_less_the_reactants_eV": -0.09, "wavenumbers_per_cm": [2955, 2881, 2244, 1508, 1375, 1227, 826, 554, 516, 421, 400, 341, 283, 247, -96]}, "positions_Å": {"the saddle": "Mo72 1.53 10.81 12.67; Mo73 1.18 8.05 12.68; Mo77 -1.13 10.21 12.66; Mo78 -1.61 7.57 12.62; Si89 0.40 9.90 14.70; C90 -1.78 9.06 14.63; H91 -2.19 7.98 14.49; H92 -2.69 9.65 14.81; H93 -1.38 8.93 15.65; C94 2.47 8.33 15.63; N95 1.13 8.23 15.01; C96 0.42 7.18 15.76; C103 1.41 11.24 16.90; N104 0.24 10.64 16.29; C105 -0.99 11.18 16.84", "the path's end": "Mo72 1.53 10.86 12.65; Mo73 1.17 8.04 12.70; Mo77 -1.15 10.19 12.71; Mo78 -1.58 7.55 12.63; Mo82 -3.79 9.68 12.58; Si89 0.77 9.91 14.74; C90 -2.36 9.05 14.37; H91 -2.22 7.94 14.59; H92 -3.48 9.19 14.54; H93 -1.93 9.51 15.27; C94 2.93 8.30 15.43; N95 1.52 8.28 15.05; C96 0.82 7.24 15.82; C103 0.67 9.94 17.57; N104 0.09 10.32 16.29; C105 -0.94 11.32 16.46"}, "notes_on_the_results": {"doubts": ["The path's start lies 0.70 eV above the surface before the step. No path up to it was converged, so a higher saddle may lie there."]}}], "rates": {"about": "Rates are by transition-state theory, from each named method's energies on r²SCAN+rVV10's structures, with a value for each temperature. The spread is the range of the methods' logarithms. rev-vdW-DF2 and optB88-vdW are close kin, so their agreement shows little. Gases are ideal, with their translation, rigid rotation, symmetry number and spin. Calculated vibrations are r²SCAN+rVV10's harmonic ones, of the whole molecule and of the surface's light atoms that it engages. A small imaginary one counts as real, and any under 50 cm⁻¹ is raised to that. Estimated vibrations come from a rule of ours, which turns a gas's rigid motions into soft vibrations and is fitted to calculated ones, so their prefactors are only typical ones. On 919 calculated states, most of them outside that fit, it misses the free energy's thermal part by 12% on average (about 13-fold in a rate at 280 °C), and by far more with bulky ligands, so it's shifted to match a like calculated state where there is one. “At once” marks a constant over kT/h, about 10¹³ s⁻¹, where this theory fails and no spread is given. A reaction's rate is how fast an unreacted site is converted for good, if that were its only reaction. A product can fall back until its by-product leaves, or until a further step uses it up, which is assumed to take a second. Only the time that a site spends unreacted is counted, so a rate can exceed that step's. Tunnelling, other conformers and a weakly bound molecule's free gliding are left out, so the spread isn't the whole error. These are single steps on an ideal face, and not rates of growth.", "celsius": [150, 250, 350, 450], "reactions": [{"equation": "C₅H₁₅N₂Si* → CH₃* + C₄H₁₂N₂Si*", "note": "By r²SCAN+rVV10 at 150 °C its product mostly falls back, so its rate rests on the assumed further step, and would be higher if that is quicker, as when its parts move apart on the metal or one of them desorbs.", "vibrations": "calculated and estimated", "over_its_transition_state": {"log10_prefactor_per_second_at_250_C": 12.6, "arrhenius_activation_energy_eV_at_250_C": {"r²SCAN+rVV10": 0.8, "rev-vdW-DF2": 0.75, "optB88-vdW": 0.82}, "log10_rate_constant_per_second": {"r²SCAN+rVV10": [3.1, 4.9, 6.1, 7.0], "rev-vdW-DF2": [3.7, 5.4, 6.5, 7.4], "optB88-vdW": [2.8, 4.7, 5.9, 6.9], "spread": [0.9, 0.7, 0.6, 0.5]}}, "log10_reverse_rate_constant_per_second": {"r²SCAN+rVV10": [6.3, 7.7, 8.6, 9.3], "rev-vdW-DF2": [6.9, 8.1, 9.0, 9.6], "optB88-vdW": [7.1, 8.3, 9.1, 9.7], "spread": [0.8, 0.6, 0.5, 0.4]}, "log10_rate_of_first_reaching_its_product_per_site_per_second": {"r²SCAN+rVV10": [3.1, 4.9, 6.1, 7.0], "rev-vdW-DF2": [3.7, 5.4, 6.5, 7.4], "optB88-vdW": [2.8, 4.7, 5.9, 6.9], "spread": [0.9, 0.7, 0.6, 0.5]}, "log10_rate_per_site_per_second": {"r²SCAN+rVV10": [-3.3, -2.8, -2.5, -2.3], "rev-vdW-DF2": [-3.2, -2.7, -2.4, -2.2], "optB88-vdW": [-4.3, -3.6, -3.2, -2.9], "spread": [1.1, 0.9, 0.8, 0.7]}}]}, "notes_on_the_results": {"doubts": ["In C₅H₁₅N₂Si* → CH₃* + C₄H₁₂N₂Si* nothing was followed to the gas. Its products lie where the path ended, which may be far above their lowest places. So the molecule may decompose nearly as fast as it crosses that top.", "Its molecules also rest on the face by a fully bonded N, O or S. Scissions at that atom weren't searched, so the layer may go far sooner than this."]}, "run_times": ["r²SCAN+rVV10 relaxation, with the learned potential PET-MAD choosing the steps, 2 runs (152 atoms): 269 to 328 s each on 16 vCPUs (AMD EPYC, Intel Xeon).", "r²SCAN+rVV10 single point, with a search for lower electronic states, 5 runs (152 atoms): 1,029 to 3,752 s each on 16 vCPUs (AMD EPYC, Intel Xeon).", "search for the step's paths with the learned potential PET-MAD and D3(BJ) (152 atoms): 1,522 s on 32 vCPUs (Intel Xeon).", "r²SCAN+rVV10 search for saddles and their ends in the DFT code, with the learned potential PET-MAD choosing the steps (152 atoms): 4,433 s on 16 vCPUs (Intel Xeon).", "rev-vdW-DF2 single point, with a search for lower electronic states (152 atoms): 1,568 s on 16 vCPUs (Intel Xeon).", "optB88-vdW single point, with a search for lower electronic states (152 atoms): 1,430 s on 16 vCPUs (Intel Xeon).", "RPBE single point, with a search for lower electronic states (152 atoms): 804 s on 16 vCPUs (AMD EPYC).", "rev-vdW-DF2 single points on 2 structures in the DFT code, with a search for lower electronic states (152 atoms): 1,587 s on 16 vCPUs (Intel Xeon).", "optB88-vdW single points on 2 structures in the DFT code, with a search for lower electronic states (152 atoms): 1,165 s on 16 vCPUs (Intel Xeon).", "RPBE single points on 2 structures in the DFT code, with a search for lower electronic states (152 atoms): 1,594 s on 16 vCPUs (Intel Xeon).", "r²SCAN+rVV10 force constants by finite differences in the DFT code, 4 runs (152 atoms): 1,083 to 3,297 s each on 16 vCPUs (Intel Xeon)."]}